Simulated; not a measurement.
{"formula": "RbNaPuCl6", "space_group": "P-31c", "property": "relaxed structure and formation energy", "method": {"name": "r²SCAN+rVV10", "program": "dft", "known_error": "On compounds of Pa to Cm in our tests, with or without rVV10, it missed over 50 measured formation enthalpies by 0.07 to 0.08 eV per atom and 147 volumes by 2.2% on average."}, "notes": ["A learned potential took the relaxation's first steps, and DFT finished it. No distortion of lower symmetry was looked for, except any that an order of spins or orbitals brings, so the crystal may be unstable against one.", "The values with spin–orbit coupling rest on a further run, with no atom moved and the spins started along c. All the others leave it out. With Pa to Cm we haven't tested the coupling's effect on the formation energy against measurement, and it can differ much between functionals and between programs.", "The hull is built from a list of measured and predicted phases of these elements, in the same method. Most of those were relaxed by a learned potential and then loosely by DFT, which in a few left the potential's cell as it was.", "In our tests the cohesive energies of Th to Cm missed by up to 1 eV per atom.", "The density takes Pu's mass number as 244.", "The formation energy is relative to bcc Rb, bcc Na, distorted δ-Pu (not its usual form, antiferromagnetic in r²SCAN+rVV10, unlike the real metal) and Cl₂ molecules.", "Our list of phases has no other structure of this formula, so none was compared.", "A partly filled 5f shell has several states in r²SCAN, and a calculation can end in one that is up to 0.1 eV per atom above the lowest, with another gap and another ranking of the magnetic orders.", "The moments on plutonium are the spins alone, without the orbital moment, which opposes the spin and is usually as large or larger. The real moments on plutonium, and their order, may be quite different, or they may vanish.", "Plutonium has no stable isotope, so this crystal is radioactive.", "r²SCAN+rVV10 can choose the wrong magnetic order, or give one to a crystal that really has none."], "caution": "Some of these results are doubtful; see the notes after them.", "structure": {"cell": {"a": 7.073, "c": 13.474}, "sites": [["Rb", "2b", 0, 0, 0], ["Na", "2c", "1/3", "2/3", 0.25], ["Pu", "2d", "2/3", "1/3", 0.25], ["Cl", "12i", 0.0178, 0.38, 0.6395]], "relaxed_in": "r²SCAN+rVV10", "before_relaxation": {"source": "a calculated one from the Alexandria database", "space_group": "P-31c", "cell": {"a": 7.18, "c": 14.281}, "sites": [["Rb", "2b", 0, 0, 0], ["Na", "2c", "1/3", "2/3", 0.25], ["Pu", "2d", "2/3", "1/3", 0.25], ["Cl", "12i", 0.0261, 0.3801, 0.6451]]}}, "values": {"formation_energy_eV_per_atom": -2.198, "energy_above_hull_meV_per_atom": 24, "cohesive_energy_eV_per_atom": 3.7, "band_gap_eV": 1.23, "gap_is_direct": false, "least_direct_gap_eV": 1.26, "density_g_per_cm3": 3.22, "volume_Å3_per_atom": 32.43, "magnetic_order": "ferromagnetic", "kind_of_order_is_decided_in_this_method": false, "net_moment_μB_per_formula_unit": 4.0, "formation_energy_with_spin_orbit_eV_per_atom": -2.211, "band_gap_with_spin_orbit_eV": 1.13, "dimensions_of_bonding": 3, "is_polar": false, "nearest_neighbours_Å": {"Pu–Cl": 2.61, "Na–Cl": 2.77, "Rb–Cl": 3.23}, "neighbours": {"Rb": "6 Cl at 3.23 Å [RbCl₆ octahedron]", "Na": "6 Cl at 2.77 Å [NaCl₆ octahedron, angles 78 to 95°]", "Pu": "6 Cl at 2.61 Å [PuCl₆ octahedron, angles 84 to 95°]", "Cl": "1 Pu at 2.61 Å, 1 Na at 2.77 Å and 1 Rb at 3.23 Å"}, "lowest_mixture_of_other_formulas": [{"formula": "Rb2PuCl6", "space_group": "P-3m1", "share_of_atoms": 0.5, "formation_energy_eV_per_atom": -2.295, "structure_is_by_analogy": true}, {"formula": "PuCl4", "space_group": "C2/c", "share_of_atoms": 0.278, "formation_energy_eV_per_atom": -2.151, "structure_is_by_analogy": true}, {"formula": "NaCl", "space_group": "Fm-3m", "share_of_atoms": 0.222, "formation_energy_eV_per_atom": -2.147, "structure_is_from": "the Materials Project"}], "energy_above_that_mixture_meV_per_atom": 24}, "notes_on_the_results": {"notes": ["A run with spin–orbit coupling can settle in several states, so it was started both afresh and from the saved density of a run without the coupling. The start from the density gives the values with the coupling, since it ended 6 meV per Pu atom below the fresh start, which had a gap of 1.33 eV. These starts can't rule out a still lower state. Each run that read the density was on the DFT code, and its time includes a repeat of the run that saved it.", "Through its 6 Cl, Na shares edges with 3 Pu. Through its 6 Cl, Pu shares edges with 3 Na. That count leaves out Rb.", "The Rb₂PuCl₆ in the mixture lies 2 meV per atom below a measured form, which is in space group P6_3mc (COD 1530442).", "The magnetic order is undecided, since the lowest states are too close to rank with confidence.", "A distortion to a lower symmetry strains the crystal by up to 1.6% and shifts atoms by up to 0.05 Å, which is averaged out in the structure that is given.", "The band gap is indirect, from Γ to M. Both edges of the gap belong to the majority spin. The least direct gap within one spin lies at Γ. r²SCAN puts the filled 5f levels of plutonium too high and the empty ones too low, so the real gap may be much wider than r²SCAN's, as it was by 1.5 to 2 eV in our tests of three dioxides."]}, "run_times": {"relaxation_and_ground_state": ["The learned potential PET-OMat, first guess at the structure, which DFT may not use (18 atoms): 12 s on 4 vCPUs (AMD EPYC).", "r²SCAN+rVV10 single point, 14 runs (spin-polarised): from 26 s (18 atoms, 32 k-points, light settings) to 3.4 min (36 atoms, 16 k-points, light settings) on 16 vCPUs, summing to 20 min.", "r²SCAN+rVV10 relaxation, 4 runs (spin-polarised): from 2.0 min (18 atoms, 32 k-points, 8 steps) to 20 min (36 atoms, 48 k-points, 2 steps) on 16 vCPUs, summing to 37 min.", "r²SCAN+rVV10 single point with band energies, 3 runs (18 atoms, spin-polarised): from 1.9 min (12 k-points, bands at 20 k-points) to 3.3 min (96 k-points, bands at 94 k-points) on 16 vCPUs (Intel Xeon), summing to 7.9 min.", "r²SCAN+rVV10+SOC single point with band energies (18 atoms, 12 k-points, bands at 20 k-points): 5.3 min on 16 vCPUs (Intel Xeon).", "r²SCAN+rVV10+SOC single point with band energies (18 atoms, 12 k-points, bands at 20 k-points): 16 min on 4 vCPUs (Intel Xeon).", "Together these used 20 vCPU-hours."]}}